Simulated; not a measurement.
{"formula": "Ca5Pt2Ag", "space_group": "I4/mcm", "property": "Bader charges", "method": {"name": "r²SCAN, with Bader's analysis of the density", "program": "our DFT code", "known_error": "In our tests on over 100 crystals, our DFT code's and VASP's mean charges of an element differed by 0.01 e in the median, and by about 0.3 e at most, in perchlorates, where our DFT code's match a calculation with all the electrons."}, "notes": ["A Bader charge is not an oxidation state: in a salt it's usually smaller, and in an alloy it also counts how the atoms share the space.", "Our own script averages the atoms' charges, and gives any maximum of the density on a bond between two like atoms of a non-metal or metalloid to those atoms.", "Electrons between the atoms, as in an electride, count as an atom's unless the density has a maximum there.", "The values leave out spin–orbit coupling."], "values": {"mean_charges_e": {"Ca": 1.27, "Pt": -2.08, "Ag": -2.19}, "mean_basin_volumes_Å3": {"Ca": 16.8, "Pt": 38.8, "Ag": 54.6}}, "structure": {"cell": {"a": 7.762, "c": 14.355}, "sites": [["Ca", "4c", 0, 0, 0], ["Ca", "16l", 0.1679, 0.6679, 0.1346], ["Pt", "8h", 0.3712, 0.8712, 0], ["Ag", "4a", 0, 0, 0.25]], "relaxed_in": "r²SCAN", "starting_structure": "a calculated one from the Alexandria database"}, "ground_state": {"method": "r²SCAN", "program": "our DFT code", "energy_above_hull_meV_per_atom": 0, "magnetic_order": "none"}, "run_times": {"this_property": ["Our DFT code, r²SCAN single point with Bader charges (16 atoms, 200 k-points): 20 s on 4 vCPUs (AMD EPYC)."]}}